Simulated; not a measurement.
{"film": "amorphous SrTiO₃", "guest": "Os", "method": "Plane-wave PAW DFT in our DFT code, at Γ, in fixed periodic cells with one added atom of the guest. Many starts were proposed by a learned potential, and r²SCAN found every structure here, with a cutoff of 330 eV, coarse grids and a held total spin. Energies are single points at those structures, with a free spin and the program's search for lower electronic states, in r²SCAN, r²SCAN+rVV10 and PBEsol at 570 eV, and in HSE06 and DD-PBE0 at 510 eV. (The cutoffs are smooth, and the program's warnings quote their upper ends, 10% higher.) Another method may prefer another site, spin or path than r²SCAN's. DD-PBE0 is PBE0 with 1/ε∞ of exact exchange, here 0.26. A full shell with a wide gap was tested for a magnetic state only in r²SCAN. There is no spin–orbit coupling, and no thermal or zero-point term. A cell's highest filled and lowest empty Kohn–Sham levels are given where they lie at the guest, shifted for its images, which can put them outside the gap.", "cells": "The film is modelled by 6 periodic cells, with no surface, which were chosen from 8 for a low energy and a wide gap. First the learned potential PET-MAD-S 1.6 quenched them from the melt at a median rate of about 60 K/ps, with springs to keep hot anions from pairing. r²SCAN, in an earlier build of our DFT code, then aged each by keeping whichever of over 100 local disturbances lowered it, and r²SCAN+rVV10 relaxed it to zero stress. This record uses 2 of them.", "check_against_measurements": "We found no measured energy of solution or charge level to check these against. Ten ions' bonds in silica, two silicate glasses and As₂Se₃ were a mean of 3.7% from those in X-ray absorption, and mostly too long, which missed our mark of 3%. The measured ions have compensating charges nearby, which these lack, and six are in a glass of another composition.", "known_errors": "Cells scatter by a median 0.14 eV, and in 10 trials another seed's first search moved the stablest energy by a mean of 0.15 eV (each about 6% of a typical one), and at worst by 0.65 eV. In cells four times as large, 9 energies at charge +1 moved by a mean of 0.02 eV (about 1%), 16 at +2 by 0.10 eV (2%), and 10 at higher charges by 0.25 eV (5%), and at worst by 0.53 eV. About a tenth of charged sites have a potential that is centred away from the guest, and can be further off. VASP's r²SCAN, at the same structures, differed from 21 energies of solution by a mean of 0.04 eV (1.5%). A search twice as hard found a site over 0.1 eV lower for 16 of 81 charges, and ended that much higher for 3. Real films have rarer and deeper sites, and other defects, than a few small cells do, and their density may differ.", "film_alone": {"atoms_in_a_cell": {"O": 63, "Sr": 21, "Ti": 21}, "density_g_per_cm3": 4.22, "r²SCAN_permittivity_at_Γ_as_a_median_of_three_cells": {"static": 15.32, "optical": 3.8}, "gap_at_Γ_eV": {"r²SCAN": 3.57, "r²SCAN+rVV10": 3.56, "PBEsol": 3.17, "HSE06": 4.8, "DD-PBE0": 5.67}}, "definitions": "An energy of solution is that of moving one atom from its own crystal (hcp Os, relaxed in each semilocal method on a dense mesh), or from the vacuum, to the lowest site found in a cell. Any electrons go to or from the middle of that method's gap. A real contact sets another Fermi level, and each eV higher adds the charge × 1 eV, so a negative energy needn't mean that the metal dissolves. A charge is the whole cell's, and needn't be the guest's oxidation state. Its images are corrected by Kumagai and Oba's scheme. Charges from −1 to +4 were tried. A learned potential relaxed over 100 starts in a cell, in its voids and its bonds, and at each charge r²SCAN relaxed the lowest few and some others. In cell 1 r²SCAN also started from low sites found there for Ru, Sb and Mo. In cell 2 r²SCAN also started from low sites found there for V, Ga and Re. The guest replaces no atom, so a slow reaction with the film could end lower. A charge has values only if r²SCAN leaves no loose electron, hole or spin in the film in at least half of the cells, though the film's own bonds may take up or give a pair of electrons. A level under 0 or over the gap lies in a band. Two of the film's atoms count as bonded up to 0.33 Å over their covalent radii's sum, unless both are Si, Ge, B or P and they share two or more N, O or C neighbours. A bond is listed as broken or made only if their distance also changes by over 0.5 Å, and a metal's contacts with metals, Si or Ge aren't listed.", "stablest_charge_at_mid-gap": {"r²SCAN": "+4", "r²SCAN+rVV10": "+4", "PBEsol": "+4", "HSE06": "+4", "DD-PBE0": "+4"}, "its_mean_energy_of_solution_eV": {"from_its_crystal": {"r²SCAN": 2.22, "r²SCAN+rVV10": 2.19, "PBEsol": 2.64}, "from_the_free_atom": {"r²SCAN": -5.87, "r²SCAN+rVV10": -6.37, "PBEsol": -6.82, "HSE06": -5.63, "DD-PBE0": -5.66}}, "references'_moments_μB": {"the_free_atom": 4.0}, "mean_charge_levels_over_the_valence_edge_eV": {"r²SCAN": {"+4/+3": 1.95, "+3/+2": 2.01, "+2/+1": 2.29, "+1/0": 2.36, "0/−1": 3.4}, "r²SCAN+rVV10": {"+4/+3": 1.96, "+3/+2": 2.01, "+2/+1": 2.28, "+1/0": 2.36, "0/−1": 3.39}, "PBEsol": {"+4/+1": 1.76, "+1/0": 2.02, "0/−1": 3.2}, "HSE06": {"+4/+3": 2.57, "+3/+2": 2.72, "+2/+1": 3.1, "+1/0": 3.18, "0/−1": 4.18}, "DD-PBE0": {"+4/+3": 3.01, "+3/+2": 3.17, "+2/+1": 3.58, "+1/0": 3.64, "0/−1": 4.62}}, "methods_agree_on": {"the_stablest_charge": true, "the_sign_from_its_crystal": true, "the_sign_from_the_free_atom": true}, "by_charge": {"−1": {"mean_from_its_crystal_eV": {"r²SCAN": 5.32, "r²SCAN+rVV10": 5.28, "PBEsol": 5.18}, "mean_from_the_free_atom_eV": {"r²SCAN": -2.76, "r²SCAN+rVV10": -3.28, "PBEsol": -4.28, "HSE06": -1.89, "DD-PBE0": -1.82}, "r²SCAN_lowest_sites": {"cell 1": {"from_its_crystal_eV": 5.25, "charge_correction_in_that_eV": 0.12, "film's_bonds_changed": {"broken": {"Sr–O": 2, "Ti–O": 3}, "made": {"Sr–O": 4, "Ti–O": 1}}, "neighbours_Å": "O 1.96, O 2.03, O 2.24, Ti 2.33", "guest's_Bader_charge_e": -0.03, "cell's_moment_μB": 1.0, "guest's_Hirshfeld_moment_μB": 0.65, "highest_filled_level": {"over_the_film's_valence_edge_eV": 2.93, "share_on_the_guest": 0.49}, "atoms_within_3.6_Å_of_the_guest_xyz": "O 1.93 0.14 0.29; O -1.41 -0.92 -1.12; O -1.53 -0.53 1.54; Ti 0.10 2.28 -0.49; Ti -1.23 0.48 -2.35; Ti -1.77 1.30 1.61; O 1.44 -2.64 0.18; Sr 0.43 -2.39 -2.10; Ti 2.67 -1.55 0.93; O -0.48 2.24 -2.28; O -1.29 2.95 0.45; O 1.40 2.79 0.94; Sr 1.72 1.05 2.65; Sr -0.20 -2.35 2.51"}, "cell 2": {"from_its_crystal_eV": 5.4, "charge_correction_in_that_eV": 0.09, "film's_bonds_changed": {"broken": {"Ti–O": 1}, "made": {"Sr–O": 1}}, "neighbours_Å": "O 2.01, O 2.02, O 2.07, O 2.14, Ti 2.33, Ti 2.41", "guest's_Bader_charge_e": 0.51, "cell's_moment_μB": 1.0, "atoms_within_3.6_Å_of_the_guest_xyz": "O 0.72 -1.20 -1.44; O -1.83 -0.73 -0.42; O -0.41 1.56 1.30; O 1.88 -0.09 1.01; Ti 0.33 -0.53 2.24; Ti -2.12 0.61 0.96; O 0.73 1.70 -2.48; Ti 1.09 -0.09 -2.91; O -1.67 -0.48 2.70; Sr -1.06 -3.06 0.04; Sr -0.34 3.20 -0.48; O -2.78 1.84 -0.46; O 0.44 -2.38 2.40"}}}, "0": {"mean_from_its_crystal_eV": {"r²SCAN": 3.7, "r²SCAN+rVV10": 3.67, "PBEsol": 3.58}, "mean_from_the_free_atom_eV": {"r²SCAN": -4.39, "r²SCAN+rVV10": -4.89, "PBEsol": -5.89, "HSE06": -3.67, "DD-PBE0": -3.61}, "r²SCAN_lowest_sites": {"cell 1": {"from_its_crystal_eV": 3.75, "film's_bonds_changed": {"broken": {"Sr–O": 2, "Ti–O": 3}, "made": {"Sr–O": 2, "Ti–O": 1}}, "neighbours_Å": "O 1.86, O 2.02, O 2.05, Ti 2.37", "guest's_Bader_charge_e": 0.29, "cell's_moment_μB": 0, "highest_filled_level": {"over_the_film's_valence_edge_eV": 1.84, "share_on_the_guest": 0.45}, "atoms_within_3.6_Å_of_the_guest_xyz": "O 1.85 0.15 0.12; O -1.41 -0.90 -1.13; O -1.48 -0.44 1.35; Ti 0.07 2.32 -0.51; Ti -1.26 0.49 -2.38; Ti -1.84 1.37 1.56; O 1.39 -2.63 0.15; O 1.34 2.77 0.93; Ti 2.65 -1.59 0.89; O -0.41 2.20 -2.33; Sr 0.40 -2.40 -2.14; O -1.33 2.99 0.38; Sr 1.71 1.08 2.68; Sr -0.26 -2.31 2.52; O 2.08 -1.31 2.58"}, "cell 2": {"from_its_crystal_eV": 3.66, "film's_bonds_changed": {"broken": {"Sr–O": 3, "Ti–O": 1}, "made": {"Sr–O": 2}}, "neighbours_Å": "O 2.01, O 2.02, O 2.07, O 2.14, Ti 2.34, Ti 2.42", "guest's_Bader_charge_e": 0.52, "cell's_moment_μB": 0, "highest_filled_level": {"over_the_film's_valence_edge_eV": 2.35, "share_on_the_guest": 0.53}, "atoms_within_3.6_Å_of_the_guest_xyz": "O 0.71 -1.18 -1.46; O -1.85 -0.64 -0.48; O -0.37 1.54 1.33; O 1.87 -0.07 1.04; Ti 0.32 -0.42 2.28; Ti -2.12 0.65 0.96; Ti 1.11 -0.05 -2.91; O 0.76 1.74 -2.50; O -1.66 -0.44 2.67; Sr -0.31 3.15 -0.49; O -2.78 1.90 -0.45; O 0.56 -2.25 2.64; Sr -1.86 -2.99 -0.58"}}}, "+1": {"mean_from_its_crystal_eV": {"r²SCAN": 3.12, "r²SCAN+rVV10": 3.1, "PBEsol": 3.15}, "mean_from_the_free_atom_eV": {"r²SCAN": -4.96, "r²SCAN+rVV10": -5.46, "PBEsol": -6.31, "HSE06": -4.45, "DD-PBE0": -4.42}, "r²SCAN_lowest_sites": {"cell 1": {"from_its_crystal_eV": 3.36, "charge_correction_in_that_eV": 0.07, "film's_bonds_changed": {"broken": {"Sr–O": 2, "Ti–O": 2}, "made": {"Sr–O": 2, "Ti–O": 1}}, "neighbours_Å": "O 2.04, O 2.06, O 2.08, O 2.13, O 2.14, Ti 2.37", "guest's_Bader_charge_e": 0.76, "cell's_moment_μB": 1.0, "guest's_Hirshfeld_moment_μB": 0.55, "highest_filled_level": {"over_the_film's_valence_edge_eV": 2.13, "share_on_the_guest": 0.44}, "atoms_within_3.6_Å_of_the_guest_xyz": "O 1.90 0.57 -0.46; O 0.98 -1.81 0.16; O -1.36 -0.75 -1.39; O -1.09 1.81 -0.28; O -1.72 -0.50 1.18; Ti 0.73 2.09 -0.85; Ti -1.82 1.32 1.54; Ti -1.11 0.63 -2.59; Ti 2.67 -1.14 0.75; Sr -0.15 -1.95 2.54; Sr 0.46 -2.21 -2.29; O 0.19 2.02 -2.67; Sr 1.79 1.46 2.55; O 1.41 3.06 0.71; O 2.32 -0.88 2.46"}, "cell 2": {"from_its_crystal_eV": 2.88, "charge_correction_in_that_eV": 0.09, "film's_bonds_changed": {"broken": {"Sr–O": 3, "Ti–O": 1}, "made": {"Sr–O": 2}}, "neighbours_Å": "O 1.95, O 2.01, O 2.05, O 2.08, Ti 2.44, Ti 2.47", "guest's_Bader_charge_e": 0.82, "cell's_moment_μB": 1.0, "guest's_Hirshfeld_moment_μB": 0.74, "highest_filled_level": {"over_the_film's_valence_edge_eV": 1.48, "share_on_the_guest": 0.53}, "lowest_empty_level": {"over_the_film's_valence_edge_eV": 2.82, "share_on_the_guest": 0.45}, "atoms_within_3.6_Å_of_the_guest_xyz": "O -1.79 -0.67 -0.40; O 0.73 -1.21 -1.43; O 1.77 -0.10 1.02; O -0.39 1.54 1.33; Ti 0.32 -0.46 2.37; Ti -2.14 0.66 1.04; O 0.78 1.65 -2.39; Ti 1.14 -0.11 -2.89; O -1.61 -0.47 2.70; Sr -0.32 3.23 -0.42; O -2.77 1.84 -0.37; O 0.58 -2.26 2.70"}}}, "+2": {"mean_from_its_crystal_eV": {"r²SCAN": 2.62, "r²SCAN+rVV10": 2.6, "PBEsol": 3.09}, "mean_from_the_free_atom_eV": {"r²SCAN": -5.47, "r²SCAN+rVV10": -5.96, "PBEsol": -6.37, "HSE06": -5.14, "DD-PBE0": -5.15}, "r²SCAN_lowest_sites": {"cell 1": {"from_its_crystal_eV": 2.33, "charge_correction_in_that_eV": 0.21, "film's_bonds_changed": {"broken": {"Sr–O": 9}, "made": {"Sr–O": 7}}, "neighbours_Å": "O 1.97, O 1.98, O 2.06, O 2.09", "guest's_Bader_charge_e": 1.04, "cell's_moment_μB": 2.0, "guest's_Hirshfeld_moment_μB": 1.55, "highest_filled_level": {"over_the_film's_valence_edge_eV": 2.32, "share_on_the_guest": 0.68}, "atoms_within_3.6_Å_of_the_guest_xyz": "O 1.76 -0.75 0.43; O -1.80 0.35 -0.75; O 0.07 -0.99 -1.80; O -0.14 0.77 1.94; Ti -1.41 0.14 -2.68; Ti 1.96 -2.56 -0.25; Sr -1.62 -2.70 -0.93; Ti -0.76 -0.50 3.16; O 0.44 -3.30 0.33; Ti 1.60 -0.39 -3.01; O -1.70 -1.80 2.40; Sr -1.99 2.81 -0.91"}, "cell 2": {"from_its_crystal_eV": 2.9, "charge_correction_in_that_eV": 0.38, "film's_bonds_changed": {"broken": {"Sr–O": 3, "Ti–O": 1}, "made": {"Sr–O": 2}}, "neighbours_Å": "O 1.91, O 1.95, O 2.00, O 2.07, Ti 2.46", "guest's_Bader_charge_e": 1.08, "cell's_moment_μB": 2.0, "guest's_Hirshfeld_moment_μB": 1.37, "highest_filled_level": {"over_the_film's_valence_edge_eV": 1.03, "share_on_the_guest": 0.58}, "lowest_empty_level": {"over_the_film's_valence_edge_eV": 2.38, "share_on_the_guest": 0.4}, "atoms_within_3.6_Å_of_the_guest_xyz": "O -1.81 -0.48 -0.35; O 0.74 -1.16 -1.37; O 1.70 -0.01 1.06; O -0.58 1.49 1.31; Ti 0.22 -0.43 2.42; Ti -2.40 0.81 1.20; O 0.70 1.68 -2.34; Ti 1.09 -0.06 -2.88; O -1.71 -0.42 2.77; Sr -0.32 3.26 -0.40; O -2.95 1.89 -0.25; O 0.49 -2.20 2.74; Sr -1.96 -2.93 -0.48"}}}, "+3": {"mean_from_its_crystal_eV": {"r²SCAN": 2.39, "r²SCAN+rVV10": 2.37, "PBEsol": 2.83}, "mean_from_the_free_atom_eV": {"r²SCAN": -5.69, "r²SCAN+rVV10": -6.19, "PBEsol": -6.63, "HSE06": -5.46, "DD-PBE0": -5.49}, "r²SCAN_lowest_sites": {"cell 1": {"from_its_crystal_eV": 1.68, "charge_correction_in_that_eV": 0.66, "film's_bonds_changed": {"broken": {"Sr–O": 11}, "made": {"Sr–O": 8}}, "neighbours_Å": "O 1.94, O 1.95, O 1.97, O 1.98", "guest's_Bader_charge_e": 1.48, "cell's_moment_μB": 3.0, "guest's_Hirshfeld_moment_μB": 2.2, "highest_filled_level": {"over_the_film's_valence_edge_eV": 0.64, "share_on_the_guest": 0.52}, "lowest_empty_level": {"over_the_film's_valence_edge_eV": 2.48, "share_on_the_guest": 0.61}, "atoms_within_3.6_Å_of_the_guest_xyz": "O 0.06 -0.89 -1.72; O 1.73 -0.79 0.43; O -1.75 0.50 -0.76; O -0.16 0.73 1.84; Ti -1.47 0.14 -2.70; Ti -0.78 -0.49 3.15; Ti 1.97 -2.62 -0.28; O 0.42 -3.32 0.29; Sr -1.67 -2.78 -0.99; O -1.71 -1.79 2.40; Ti 1.61 -0.47 -3.09"}, "cell 2": {"from_its_crystal_eV": 3.1, "charge_correction_in_that_eV": 0.52, "film's_bonds_changed": {"broken": {"Sr–O": 5, "Ti–O": 3}, "made": {"Sr–O": 4, "Ti–O": 2}}, "neighbours_Å": "O 1.96, O 2.03, O 2.05, O 2.10, O 2.12, O 2.14", "guest's_Bader_charge_e": 1.63, "cell's_moment_μB": 1.0, "guest's_Hirshfeld_moment_μB": 0.76, "highest_filled_level": {"over_the_film's_valence_edge_eV": 1.55, "share_on_the_guest": 0.63}, "lowest_empty_level": {"over_the_film's_valence_edge_eV": 2.42, "share_on_the_guest": 0.56}, "atoms_within_3.6_Å_of_the_guest_xyz": "O 0.73 -1.18 -1.38; O 1.49 1.36 -0.26; O 1.28 -0.86 1.35; O -0.95 1.04 1.56; O -1.58 -1.23 0.71; O -0.36 0.95 -1.88; Ti -0.32 -1.05 2.39; Sr -1.22 2.90 0.05; Ti -2.74 0.21 1.55; Ti 0.79 -0.16 -3.07; Sr 3.16 -0.43 -0.52; Ti 1.27 2.37 -1.90; Sr 1.86 1.48 2.35; O -3.38 1.18 0.00"}}}, "+4": {"mean_from_its_crystal_eV": {"r²SCAN": 2.22, "r²SCAN+rVV10": 2.19, "PBEsol": 2.64}, "mean_from_the_free_atom_eV": {"r²SCAN": -5.87, "r²SCAN+rVV10": -6.37, "PBEsol": -6.82, "HSE06": -5.63, "DD-PBE0": -5.66}, "r²SCAN_lowest_sites": {"cell 1": {"from_its_crystal_eV": 1.36, "charge_correction_in_that_eV": 0.86, "film's_bonds_changed": {"broken": {"Sr–O": 47, "Ti–O": 14}, "made": {"Sr–O": 41, "Ti–O": 16}}, "neighbours_Å": "O 1.95, O 1.97, O 1.98, O 1.99, O 2.06, O 2.13", "guest's_Bader_charge_e": 2.0, "cell's_moment_μB": 2.0, "guest's_Hirshfeld_moment_μB": 1.33, "highest_filled_level": {"over_the_film's_valence_edge_eV": 0.87, "share_on_the_guest": 0.45}, "lowest_empty_level": {"over_the_film's_valence_edge_eV": 2.16, "share_on_the_guest": 0.52}, "atoms_within_3.6_Å_of_the_guest_xyz": "O -1.20 0.38 -1.49; O -1.43 -0.55 1.24; O 1.46 -0.42 1.27; O -0.19 1.71 1.00; O 0.06 -1.99 -0.49; O 1.49 0.47 -1.45; Ti 1.59 -1.53 -1.39; Ti -0.97 0.57 2.87; Sr -2.39 -1.88 -1.20; Sr -0.96 3.12 -0.93; Sr 2.09 1.77 2.16; Ti 0.82 0.72 -3.38; Sr -0.50 -2.77 2.19"}, "cell 2": {"from_its_crystal_eV": 3.08, "charge_correction_in_that_eV": 1.14, "film's_bonds_changed": {"broken": {"Sr–O": 5, "Ti–O": 5}, "made": {"Sr–O": 5, "Ti–O": 3}}, "neighbours_Å": "O 1.90, O 1.99, O 2.00, O 2.02, O 2.06, O 2.11", "guest's_Bader_charge_e": 1.95, "cell's_moment_μB": 2.0, "guest's_Hirshfeld_moment_μB": 1.31, "highest_filled_level": {"over_the_film's_valence_edge_eV": 0.98, "share_on_the_guest": 0.59}, "lowest_empty_level": {"over_the_film's_valence_edge_eV": 2.09, "share_on_the_guest": 0.44}, "atoms_within_3.6_Å_of_the_guest_xyz": "O -0.70 0.56 -1.68; O 0.96 -1.18 -1.29; O 1.26 -0.74 1.37; O -1.37 -1.24 0.82; O -0.78 1.03 1.61; O 1.53 1.39 -0.43; Ti -0.21 -1.05 2.62; Ti 0.88 -0.10 -2.90; Ti -2.63 0.21 1.60; Sr -1.02 2.98 0.17; Sr 3.27 -0.38 -0.46; O -3.25 1.21 0.10; Sr 1.97 1.52 2.44; Ti 1.61 2.61 -1.81"}}}}, "doubts": ["Some of these results are doubtful; see the notes after them."], "notes_on_the_results": {"doubts": ["At charge −1 in cell 2, in r²SCAN, r²SCAN+rVV10, PBEsol, HSE06 and DD-PBE0, an electron lies in the film, away from the guest.", "At charge +3, the cells' sites rank quite differently in PBEsol than in r²SCAN, so the mean there is probably too high, and its levels unsure.", "At charge +4, the cells' sites rank quite differently in PBEsol than in r²SCAN, so the mean there is probably too high, and its levels unsure."]}, "run_times": ["the guest's starting places, by geometry alone, 2 runs: 7 s each on 4 vCPUs (AMD EPYC 9755).", "relaxations with a learned potential, and not DFT, 24 runs (106 atoms): 3 to 15 s each on one shared H100.", "relaxations at each charge, in r²SCAN at the searches' cutoff, in our DFT code, 2 runs (106 atoms): 356 to 410 s each on one H100.", "relaxations at each charge, in r²SCAN at the searches' cutoff, in our DFT code, 12 runs (106 atoms): 775 to 3,147 s each on 4 vCPUs (AMD EPYC 9755).", "relaxations of the film with the guest taken out, in r²SCAN at the searches' cutoff, in our DFT code, 5 runs (105 atoms): 477 to 1,354 s each on 4 vCPUs (AMD EPYC 9755).", "single points in r²SCAN, with the search for lower states, in our DFT code, 3 runs (105 atoms): 96 to 479 s each on 8 vCPUs (AMD EPYC 9755).", "single points in r²SCAN, then r²SCAN+rVV10, then PBEsol, with the search for lower states, in our DFT code, 14 runs (105 to 106 atoms): 117 to 818 s each on 8 vCPUs (AMD EPYC, AMD EPYC 9755).", "single points in HSE06, then DD-PBE0, with the search for lower states, in our DFT code, 2 runs (105 atoms): 17 to 21 s each on one H200.", "single points in HSE06, then DD-PBE0, with the search for lower states, in our DFT code, 12 runs (106 atoms): 28 to 57 s each on one H100.", "the free atom in r²SCAN, in our DFT code (1 atoms): 30 s on 8 vCPUs (AMD EPYC).", "the free atom in r²SCAN+rVV10, in our DFT code (1 atoms): 38 s on 8 vCPUs (AMD EPYC).", "the free atom in PBEsol, in our DFT code (1 atoms): 22 s on 8 vCPUs (AMD EPYC).", "the free atom in HSE06, in our DFT code (1 atoms): 49 s on 8 vCPUs (AMD EPYC).", "the free atom in DD-PBE0, in our DFT code (1 atoms): 90 s on 8 vCPUs (AMD EPYC 9755).", "the guest's own crystal, relaxed in r²SCAN, in our DFT code (2 atoms): 19 s on 8 vCPUs (AMD EPYC).", "the guest's own crystal, relaxed in r²SCAN+rVV10, in our DFT code (2 atoms): 22 s on 8 vCPUs (AMD EPYC).", "the guest's own crystal, relaxed in PBEsol, in our DFT code (2 atoms): 13 s on 8 vCPUs (AMD EPYC)."]}